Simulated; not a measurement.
{"formula": "Mg2HfPd2", "space_group": "Cmmm", "property": "optical response and colour of a metal", "method": {"name": "r²SCAN", "program": "dft", "known_error": "In our tests on 21 metals, its reflectance near 633 nm missed the measured one by 4 percentage points in the median, but by 19 to 28 in copper, TiN and AuAl₂, and in an earlier test by 38 in VN."}, "notes": ["The spectrum is that of independent particles, without local fields or spin–orbit coupling. The free electrons' damping isn't calculated, but taken as 0.1 eV. The transitions between bands are smeared by 0.1 eV, and their lifetimes, which would smooth peaks and dips, are left out.", "A reflectance is a flat surface's at normal incidence, and the colour is that of its mirror reflection in daylight. They and ε are means over polarisations. The film is free-standing and has that mean ε, and the sunlight is AM1.5G. The sphere is far smaller than the wavelength, and a value for a range is a mean over photon energy. The dip is the lowest clear local minimum from 390 to 750 nm, and its place is only rough.", "The lowest plasmon is taken as the first energy at which ε₁ rises through zero with an ε₂ under 2, or under 5 if that zero is sharp. The strongest peak of energy loss can lie far higher. Over 8 eV ε₁ often grazes zero, so the plasmon can be many eV wide, and another zero could have counted. Its energy hasn't been tested against measurement."], "values": {"unscreened_plasma_energy_of_free_electrons_eV": 5.59, "least_unscreened_plasma_energy_over_polarisations_eV": 5.36, "polarisation_of_plasmon_and_onset": "none, as they are those of the mean ε", "lowest_plasmon_eV": 10.89, "interband_onset_eV": null, "reflectance_percent": {"450 nm": 42, "550 nm": 47, "633 nm": 61, "650 nm": 63}, "permittivity_at_633_nm": {"ε1": -7.0, "ε2": 9.1}, "dip_in_reflectance": {"wavelength_nm": 430, "reflectance_percent": 40}, "interband_ε2": {"0.5 eV": 51, "0.75 eV": 36, "1 eV": 27, "1.25 eV": 20, "1.5 eV": 15, "2 eV": 8.5, "3 eV": 9.3, "5 eV": 6.2}, "plasmonic_quality_−ε1/ε2_at_633_nm": 0.77, "colour_CIELAB": {"L*": 76, "a*": 7, "b*": 8, "C*": 10}, "sunlight_absorbed_by_an_opaque_piece_percent": 35, "daylight_through_a_10_nm_film_percent": 44, "width_of_hyperbolic_range_eV": 0.0, "absorption_of_a_small_sphere_in_water_um2_per_um3": {"400 to 700 nm": 27, "700 to 1350 nm": 5.1}, "mean_interband_ε2_from_800_to_2500_nm": 28}, "structure": {"cell": {"a": 3.249, "b": 18.585, "c": 3.242}, "sites": [["Mg", "4i", 0, 0.1746, 0], ["Hf", "2a", 0, 0, 0], ["Pd", "4j", 0, 0.4148, 0.5]], "relaxed_in": "r²SCAN", "starting_structure": "a calculated one from the Alexandria database"}, "ground_state": {"method": "r²SCAN", "program": "dft", "energy_above_hull_meV_per_atom": 90, "magnetic_order": "none"}, "notes_on_the_results": {"notes": ["The free electrons' plasma energy is 5.59 eV (5.9 along a, 5.5 along b and 5.4 along c). The mean ε₁ first rises through zero at 2.89 eV, but with an ε₂ of 8.6 that is too damped to count as a plasmon. The lowest zero that is sharp, or has little loss, is the plasmon at 10.89 eV.", "Up to 8 eV, the mean ε₂ of the transitions between bands has a local peak of 10 at 3.1 eV. It is already over 1 at 0.3 eV, the lowest energy that is looked at, so no onset is given. A clear window, in which it stays under 1 just above the plasmon, is looked for only where the plasmon lies under 5 eV.", "At 633 nm, by axis, ε is −3.8 + 5.5i along a, −8.7 + 13i along b and −8.7 + 8.6i along c. Depending on the polarisation, it reflects 52% along a, 63% along b and 66% along c, a contrast of 14 points.", "The absorption of a small sphere of it in water has no strong, clear peak between 0.5 and 5 eV, but rises to 74 μm² per μm³ by 5 eV. The sphere's plasmon needs ε₁ near −3.5 and a small ε₂.", "From 2.22 eV to 3.18 eV, ε₁ is negative for one polarisation and positive for another, and that is the widest of several such stretches. But to count as hyperbolic it has to be larger in size than ε₂ in both, and no such range is 0.05 eV wide. Within that stretch it comes nearest at 2.44 eV, where ε is 2.2 + 8.4i along a, −4.8 + 10i along b and −1.9 + 8.0i along c."]}, "run_times": {"this_property": ["r²SCAN single point with independent-particle optics (5 atoms, 630 k-points, 315-point k-mesh for the optics, 87 bands, k·p interpolation between the k-points): 59 s on 4 vCPUs (Intel Xeon)."]}}